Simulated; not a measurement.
{"formula": "Gd2TiO5", "space_group": "Pnma", "property": "phonon spectrum", "method": {"name": "harmonic phonons by finite displacements in r²SCAN", "program": "The DFT code for the forces and phonopy 4.13 for the interpolation, with our own scripts for the force constants and sums", "known_error": "In our tests of r²SCAN on magnetic insulators, mostly with a U, the highest optical frequency at Γ, without any longitudinal shift, was typically 1% from the measured one and at worst 35% (17 crystals), and the entropy, which lacks the spins' part, up to 22% too low (4)."}, "notes": ["The force constants are from frozen waves at 12 distinct wavevectors, on a superlattice that is at least 14 Å across.", "The LO–TO splitting is from Born charges and ε∞ found by perturbation theory with PBEsol, on the crystal as relaxed in PBEsol, so the longitudinal modes and the highest frequency are less sure than the rest.", "The optical frequencies at Γ are without the shift of the longitudinal modes.", "The sums over the modes are given whether or not the crystal survives to each temperature, and leave out anharmonicity, thermal expansion and the spins' part.", "An instability between the calculated wavevectors could be missed, as could a weak one to a uniform strain.", "The Debye temperature is that of a Debye spectrum with the same mean frequency, and can lie far from the usual one, which rests on the sound waves.", "The dispersion's lines are in the reciprocal axes of the conventional cell, and run from Γ up to the wave that doubles the primitive cell. A point with * is interpolated, which is least sure for the lowest branches, and can make a real mode imaginary. At ζ = 0 the longitudinal modes have their shift for that direction. Only the lowest and the highest modes are listed, and … stands for the rest.", "Wavevectors q are in the reciprocal axes of the conventional cell.", "The remaining notes are on the crystal's structure and ground state.", "In a wide-gap oxide of Ti, V, Nb, Ta, Mo or W, the gap in r²SCAN is typically 0 to 15% below the measured edge of absorption, by our tests.", "r²SCAN can choose the wrong magnetic order, or give one to a crystal that really has none."], "caution": "The crystal's structure or ground state is in some doubt; see the notes after the results.", "values": {"has_imaginary_modes": false, "highest_frequency_cm-1": 868, "optical_frequencies_at_gamma_cm-1": [72, 73, 77, 83, 84, 86, 86, 98, 102, 104, 105, 107, 110, 112, 115, 126, 137, 141, 156, 157, 158, 161, 164, 167, 170, 187, 188, 195, 209, 218, 226, 227, 230, 239, 240, 255, 256, 258, 260, 267, 280, 285, 286, 294, 305, 309, 312, 313, 314, 320, 326, 330, 345, 347, 347, 356, 369, 370, 377, 379, 388, 390, 420, 422, 440, 449, 451, 454, 454, 454, 455, 468, 483, 499, 502, 502, 533, 555, 555, 580, 580, 586, 586, 611, 656, 658, 685, 697, 703, 791, 815, 830, 852], "highest_longitudinal_frequency_at_gamma_cm-1": 868, "frequencies_at_zone_boundary_cm-1": {"q = (0, 0, 1/2)": [42, 42, 51, 51, 72, 72, 85, 85, 92, 92, 97, 97, 102, 102, 109, 109, 115, 115, 130, 130, 150, 150, 158, 158, 161, 161, 168, 168, 184, 184, 209, 209, 221, 221, 229, 229, 240, 240, 260, 260, 261, 261, 268, 268, 291, 291, 304, 304, 309, 309, 323, 323, 328, 328, 335, 335, 350, 350, 362, 362, 373, 373, 387, 387, 411, 411, 439, 439, 440, 440, 442, 442, 461, 461, 490, 490, 503, 503, 521, 521, 583, 583, 583, 583, 590, 590, 655, 655, 687, 687, 712, 712, 799, 799, 848, 848], "q = (1/2, 0, 0)": [45, 45, 50, 50, 74, 74, 80, 80, 89, 89, 91, 91, 95, 95, 114, 114, 116, 116, 131, 131, 151, 151, 162, 162, 164, 164, 164, 164, 188, 188, 198, 198, 225, 225, 233, 233, 248, 248, 259, 259, 259, 259, 273, 273, 294, 294, 304, 304, 307, 307, 316, 316, 326, 326, 339, 339, 353, 353, 355, 355, 374, 374, 384, 384, 421, 421, 434, 434, 451, 451, 454, 454, 461, 461, 484, 484, 499, 499, 518, 518, 555, 555, 580, 580, 586, 586, 656, 656, 670, 670, 698, 698, 813, 813, 866, 866], "q = (1/2, 0, 1/2)": [50, 50, 63, 63, 66, 66, 76, 76, 92, 92, 103, 103, 109, 109, 111, 111, 112, 112, 124, 124, 149, 149, 160, 160, 163, 163, 164, 164, 187, 187, 202, 202, 226, 226, 227, 227, 251, 251, 255, 255, 260, 260, 278, 278, 294, 294, 295, 295, 309, 309, 312, 312, 325, 325, 339, 339, 346, 346, 359, 359, 374, 374, 402, 402, 419, 419, 437, 437, 439, 439, 440, 440, 464, 464, 484, 484, 499, 499, 522, 522, 583, 583, 583, 583, 593, 593, 641, 641, 678, 678, 692, 692, 813, 813, 860, 860], "q = (0, 1/2, 0)": [91, 91, 98, 98, 102, 102, 110, 110, 114, 114, 115, 115, 118, 118, 127, 127, 149, 149, 161, 161, 165, 165, 175, 175, 196, 196, 198, 198, 230, 230, 232, 232, 238, 238, 255, 255, 265, 265, 270, 270, 290, 290, 301, 301, 305, 305, 310, 310, 322, 322, 336, 336, 346, 346, 354, 354, 360, 360, 362, 362, 384, 384, 395, 395, 414, 414, 415, 415, 428, 428, 434, 434, 475, 475, 485, 485, 530, 530, 532, 532, 541, 541, 556, 556, 615, 615, 617, 617, 707, 707, 721, 721, 789, 789, 794, 794], "q = (0, 1/2, 1/2)": [92, 92, 102, 102, 105, 105, 107, 107, 115, 115, 116, 116, 119, 119, 129, 129, 150, 150, 157, 157, 167, 167, 173, 173, 195, 195, 197, 197, 229, 229, 236, 236, 239, 239, 257, 257, 260, 260, 272, 272, 293, 293, 296, 296, 304, 304, 313, 313, 320, 320, 321, 321, 353, 353, 356, 356, 357, 357, 374, 374, 375, 375, 397, 397, 415, 415, 417, 417, 435, 435, 438, 438, 482, 482, 492, 492, 494, 494, 502, 502, 570, 570, 573, 573, 609, 609, 617, 617, 707, 707, 721, 721, 789, 789, 794, 794], "q = (1/2, 1/2, 1/2)": [97, 97, 97, 97, 109, 109, 109, 109, 113, 113, 113, 113, 124, 124, 124, 124, 152, 152, 152, 152, 175, 175, 175, 175, 192, 192, 192, 192, 229, 229, 229, 229, 255, 255, 255, 255, 264, 264, 264, 264, 297, 297, 297, 297, 308, 308, 308, 308, 326, 326, 326, 326, 346, 346, 346, 346, 365, 365, 365, 365, 388, 388, 388, 388, 417, 417, 417, 417, 436, 436, 436, 436, 487, 487, 487, 487, 498, 498, 498, 498, 571, 571, 571, 571, 613, 613, 613, 613, 714, 714, 714, 714, 792, 792, 792, 792], "q = (1/2, 1/2, 0)": [97, 97, 97, 97, 106, 106, 106, 106, 111, 111, 111, 111, 126, 126, 126, 126, 147, 147, 147, 147, 180, 180, 180, 180, 191, 191, 191, 191, 228, 228, 228, 228, 254, 254, 254, 254, 263, 263, 263, 263, 296, 296, 296, 296, 317, 317, 317, 317, 322, 322, 322, 322, 347, 347, 347, 347, 364, 364, 364, 364, 387, 387, 387, 387, 414, 414, 414, 414, 432, 432, 432, 432, 480, 480, 480, 480, 531, 531, 531, 531, 548, 548, 548, 548, 616, 616, 616, 616, 714, 714, 714, 714, 792, 792, 792, 792]}, "dispersion_cm-1": {"(ζ, 0, 0)": {"ζ = 0": [0, 0, 0, 72, 73, 77, 83, 84, 86, 86, 98, 101, 105, 105, 107, 110, 113, "…", 706, 791, 830, 852, 868], "ζ = 1/4*": [23, 26, 41, 66, 71, 74, 77, 83, 88, 88, 90, 99, 100, 108, 110, "…", 702, 799, 825, 858, 868], "ζ = 1/2": [45, 45, 50, 50, 74, 74, 80, 80, 89, 89, 91, 91, 95, 95, 113, 113, 116, 116, 131, 131, 151, 151, 162, 162, 163, 163, 165, 165, 189, 189, "…", 656, 656, 670, 670, 698, 698, 813, 813, 866, 866]}, "(0, ζ, 0)": {"ζ = 0": [0, 0, 0, 72, 73, 77, 83, 84, 86, 86, 98, 101, 105, 105, 107, 110, 112, "…", 703, 791, 815, 830, 852], "ζ = 1/4": [71, 72, 84, 90, 91, 95, 98, 98, 98, 104, 110, 115, 116, 116, 117, "…", 724, 795, 801, 805, 817], "ζ = 1/2": [91, 91, 98, 98, 102, 102, 110, 110, 114, 114, 115, 115, 118, 118, 127, 127, 149, 149, 161, 161, 165, 165, 175, 175, 196, 196, 198, 198, 230, 230, "…", 617, 617, 707, 707, 721, 721, 789, 789, 794, 794]}, "(0, 0, ζ)": {"ζ = 0": [0, 0, 0, 72, 73, 77, 83, 84, 86, 87, 98, 101, 105, 105, 107, 110, 112, "…", 703, 791, 815, 830, 858], "ζ = 1/4*": [21, 27, 42, 61, 70, 74, 79, 86, 91, 93, 95, 99, 106, 107, 108, "…", 710, 793, 808, 838, 855], "ζ = 1/2": [42, 42, 51, 51, 72, 72, 85, 85, 92, 92, 97, 97, 102, 102, 109, 109, 115, 115, 130, 130, 150, 150, 158, 158, 161, 161, 168, 168, 184, 184, "…", 655, 655, 687, 687, 712, 712, 799, 799, 848, 848]}}, "density_of_states": {"bin_width_cm-1": 50, "percent_of_modes": [1, 7, 13, 9, 8, 9, 11, 9, 8, 4, 5, 5, 2, 2, 3, 2, 2, 0]}, "mean_frequency_cm-1": 339, "mean_frequency_by_element_cm-1": {"Gd": 135, "Ti": 365, "O": 415}, "debye_temperature_of_the_mean_frequency_K": 650, "widest_gap_cm-1": 61, "branch_groups": [{"branches": 92, "range_cm-1": [0, 728], "kinetic_energy_percent": {"O": 62, "Gd": 26, "Ti": 12}}, {"branches": 4, "range_cm-1": [789, 868], "kinetic_energy_percent": {"O": 84, "Ti": 16}}], "zero_point_energy_meV_per_atom": 63.0, "vibrational_free_energy_meV_per_atom": {"50 K": 63, "100 K": 61, "200 K": 51, "298 K": 34, "600 K": -57, "1000 K": -232}, "vibrational_entropy_J_per_K_mol_atoms": {"50 K": 1.4, "100 K": 5.2, "200 K": 13.6, "298 K": 20.6, "600 K": 35.8, "1000 K": 48.0}, "isochoric_heat_capacity_J_per_K_mol_atoms": {"50 K": 3.2, "100 K": 8.4, "200 K": 15.8, "298 K": 19.5, "600 K": 23.3, "1000 K": 24.3}, "isochoric_specific_heat_at_298_K_J_per_g_K": 0.353, "mean_on_site_force_constant_N_per_m": {"Gd": 209, "Ti": 480, "O": 191}, "rms_displacement_along_one_axis_at_298_K_Å": {"Gd": 0.065, "Ti": 0.061, "O": 0.081}, "rms_displacement_along_one_axis_at_0_K_Å": {"Gd": 0.031, "Ti": 0.037, "O": 0.056}, "rms_displacement_by_axis_at_298_K_Å": {"Gd": {"a": 0.068, "b": 0.061, "c": 0.067}, "Ti": {"a": 0.06, "b": 0.063, "c": 0.061}, "O": {"a": 0.082, "b": 0.075, "c": 0.084}}}, "structure": {"cell": {"a": 10.486, "b": 3.744, "c": 11.336}, "sites": [["Gd", "4c", 0.1117, 0.25, 0.2222], ["Gd", "4c", 0.1368, 0.25, 0.5562], ["Ti", "4c", 0.177, 0.25, 0.8792], ["O", "4c", 0.0122, 0.25, 0.8447], ["O", "4c", 0.224, 0.25, 0.0405], ["O", "4c", 0.2601, 0.25, 0.73], ["O", "4c", 0.2651, 0.25, 0.3819], ["O", "4c", 0.4932, 0.25, 0.1046]], "relaxed_in": "r²SCAN", "starting_structure": "a calculated one from the Materials Project"}, "ground_state": {"method": "r²SCAN", "program": "dft", "energy_above_hull_meV_per_atom": 0, "magnetic_order": "antiferromagnetic", "kind_of_order_is_decided_in_this_method": false}, "notes_on_the_results": {"notes": ["The zone's boundary is listed only where a wave doubles the cell. The softest mode there has 72% of its kinetic energy on Gd, 17% on O and 10% on Ti, and moves the atoms mostly along a.", "The forces are those of its calculated antiferromagnetic order at 0 K.", "The remaining notes are on the crystal's structure and ground state.", "Learned potentials relaxed some other structures of this formula and put them higher, and DFT didn't calculate them, so one may still be lower.", "The magnetic order is undecided, since the lowest states are too close to rank with confidence.", "The gap depends on the order: in r²SCAN and on the same k-points, another state, with a net moment of 3.5 μB per formula unit, has a gap that is 0.05 eV narrower."]}, "run_times": {"this_property": ["r²SCAN single point, 129 runs (spin-polarised): from 31 s (32 atoms, 32 k-points) to 2.3 min (64 atoms, 16 k-points) on 16 vCPUs, summing to 3.0 h.", "r²SCAN single point, 49 runs (128 atoms, spin-polarised): from 2.9 min to 4.8 min (both of those: 2×2×2 k-mesh) on 16 vCPUs, summing to 2.9 h.", "PBEsol single point, 2 runs (32 atoms, spin-polarised): 34 s (24 k-points) and 85 s (90 k-points) on 4 vCPUs (AMD EPYC 9R45).", "PBEsol relaxation (32 atoms, 24 k-points, spin-polarised, 6 steps): 1.9 min on 4 vCPUs (Intel Xeon Platinum 8259CL).", "PBEsol single point with band energies (32 atoms, 90 k-points, bands at 63 k-points, spin-polarised): 85 s on 16 vCPUs (Intel Xeon).", "PBEsol single point with band energies (32 atoms, 90 k-points, bands at 20 k-points, spin-polarised): 4.0 min on 4 vCPUs (Intel Xeon 6975P-C).", "PBEsol DFPT permittivity and Born charges with their ground state (32 atoms, 24 k-points, 128-point k-mesh for the field's response in a reduced basis, spin-polarised): 2.4 min on one H100 GPU.", "phonopy, phonon spectrum and thermal properties from given force constants (32 atoms): 7 s on 4 vCPUs (AMD EPYC).", "phonopy, phonon density of states from given force constants (32 atoms): 5 s on 4 vCPUs (AMD EPYC).", "phonopy, phonon dispersion from given force constants (32 atoms): 2 s on 4 vCPUs (AMD EPYC).", "Together these used 97 vCPU-hours and 2.4 min of an H100."]}}